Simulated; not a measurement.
{"formula": "TlFe2S2", "space_group": "Cmcm", "property": "magnetic ordering temperature, exchange couplings and magnons", "method": {"name": "r²SCAN linear response, with a classical Monte Carlo", "program": "The DFT code and UppASD 6.0.2", "known_error": "On insulators it came within a fifth of the measured ordering temperature for 10 of 16 in our first test, but within a quarter for only 3 of 11 in a second, where it gave 0.5 to 5 times the measured one."}, "notes": ["The spins are turned slightly, with all the electrons free to relax, and the energy is mapped on E = −Σ J e·e over pairs of unit vectors, so a positive J favours parallel spins.", "The response is on a k-mesh of 80 points, with 212 empty bands and a smearing of 0.05 eV.", "The Curie–Weiss temperature is much rougher than an ordering temperature, and can have the wrong sign where couplings compete.", "With the same couplings, quantum spins S would have mean-field and Curie–Weiss temperatures (S + 1)/S times as large as these classical ones.", "For Cr, Mn, Fe and Ni, r²SCAN's couplings are about 1.1 to 1.7 times too strong (judging by Alaei et al., arXiv:2504.15764). Classical spins order too low, which partly hides that in the temperature.", "An element's sites are numbered as they come in the structure.", "The values leave out spin–orbit coupling.", "The remaining notes are on the crystal's structure and ground state.", "In square sheets of Fe in tetrahedra, r²SCAN gives moments that are too large, and often a gap. Real crystals with such sheets are mostly metals, with smaller moments or, as in FeSe and LiFeAs, no magnetic order.", "r²SCAN can choose the wrong magnetic order, or give one to a crystal that really has none.", "r²SCAN puts the magnetic metals Cr, Fe and Co too low in energy beside many of their compounds, so this crystal's energy above the hull may be too high."], "caution": "Some of these results are doubtful; see the notes after them.", "structure": {"cell": {"a": 5.352, "b": 13.773, "c": 5.327}, "sites": [["Tl", "4c", 0, 0.2444, 0.25], ["Fe", "8e", 0.2325, 0, 0], ["S", "4c", 0, 0.5935, 0.25], ["S", "4c", 0, 0.8894, 0.25]], "relaxed_in": "r²SCAN", "starting_structure": "a calculated one from the Materials Project"}, "values": {"neel_temperature_K": null}, "ground_state": {"method": "r²SCAN", "program": "dft", "energy_above_hull_meV_per_atom": 19, "magnetic_order": "antiferromagnetic", "kind_of_order_is_decided_in_this_method": false}, "notes_on_the_results": {"notes": ["None of the figures below is given as a value, since r²SCAN gives its sheets of Fe a gap and moments that are probably false, and with those it orders FeTe at ten times its measured temperature.", "In this calculation it is an insulator. That is judged on a k-mesh, between whose points so narrow a gap may close. Its spins are Fe 3.23 μB, with what they induce around them. The moment on S2 (0.12 μB) counts as induced, and not as a spin.", "The chief couplings in meV, each with the first atom's number of such neighbours and how their spins lie: Fe–Fe +120.8 (1 at 2.49 Å, parallel), +40.1 (2 at 2.66 Å, parallel), −49.4 (1 at 2.86 Å, opposed), +20.3 (2 at 3.65 Å, parallel), −31.2 (2 at 3.91 Å, opposed), +3.3 (2 at 5.33 Å, parallel), +0.37 (1 at 7.85 Å, opposed), +0.21 (4 at 7.85 Å, parallel), +0.01 (4 at 7.85 Å, opposed).", "All of one atom's couplings add up to: Fe +362 meV. In such a sum each counts as positive where it favours this order. The model fades them out between 7 and 14 Å, and each sum is of the faded ones, though the chief couplings are given whole. In the model, parallel spins lie 119 meV per spin above this order, with the structure held.", "This order isn't quite stable in the model, but cooling it in UppASD finds nothing that is lower by a thousandth of its energy.", "In a classical Monte Carlo (UppASD) it orders at 678 K, against 1400 K in mean field. In one direction its order has next to no stiffness, since its layers or chains are hardly coupled or since couplings cancel, and a lone layer or chain of such spins never quite orders. So the Monte Carlo's figure is only an estimate: the temperature at which the order spreads across the finite sample that was simulated, or across one of its layers. Whether and where the real crystal orders would depend on its anisotropy and on quantum fluctuations, which are left out. The Curie–Weiss temperature is +477 K.", "Magnons, by UppASD's linear spin-wave theory without anisotropy: their band is 318 meV wide, and long waves travel at 47 km/s in the fastest direction. The long waves' speed in the slowest direction couldn't be settled. The highest magnons lie above this calculation's gap of about 0.28 eV, though the theory assumes that they lie far below the electrons' own excitations. So their bandwidth may be far too high.", "The remaining notes are on the crystal's structure and ground state.", "The crystal's relaxation began in space group I4/mmm with 5 atoms in the primitive cell, and didn't keep that symmetry.", "The magnetic order is undecided, since the states that were compared may fill their orbitals differently.", "Against the structure on which the magnetic orders were first compared, the lowest one's relaxation strains the crystal by up to 2.0% and shifts atoms by up to 0.16 Å."]}, "run_times": {"this_property": ["r²SCAN single point (20 atoms, 36 k-points, spin-polarised, light settings): 6 s on 16 vCPUs (AMD EPYC).", "r²SCAN single point with exchange couplings (20 atoms, 80 k-points, spin-polarised): 16 min on 16 vCPUs (AMD EPYC).", "UppASD, classical Heisenberg Monte Carlo temperature scan with the model's ground state and spin waves (8 spins and 916 couplings per cell, supercells of some thousands of spins): 48 s on 16 vCPUs (Intel Xeon).", "Together these used 4.4 vCPU-hours."]}}